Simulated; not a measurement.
{"formula": "Ca4Sb2O", "space_group": "I4/mmm", "property": "point defect", "of": {"defect": "Te on Sb's site"}, "method": {"name": "HSE06 supercell at one k-point, with the atoms held where r²SCAN+rVV10 left them after a search in PBEsol, and corrected for its size", "program": "VASP 6.6.1, with our DFT code for the band gap and the permittivities, and pydefect 0.10.1 for the correction"}, "notes": ["Charges from +1 to −1 were calculated, in a supercell of 49 atoms whose images lie 10.4 Å apart. There, at one mean-value k-point, away from Γ, VASP relaxed ten defect structures with PBEsol, and then, with r²SCAN+rVV10, the best at each charge that the defect held. A relaxation stops, often at its first step in the second functional, once it is predicted to gain under 4 meV more in the first or 8 meV in the second, and that gain is counted. One that runs out of steps may have up to 50 meV left. The size correction (after Kumagai and Oba) uses a static permittivity of 17 to 33 by axis.", "Only the nearest neighbours are listed, so longer bonds may be left out.", "A shallow level's depth isn't the hybrid's own, since the model takes its mass and permittivity from the study in r²SCAN.", "The remaining notes are on the crystal's structure and ground state.", "The gap in r²SCAN+rVV10 is typically 20 to 30% too narrow, by our tests.", "With spin–orbit coupling a gap in r²SCAN+rVV10 is usually too narrow, so it needn't be nearer the real one than the gap without."], "caution": "Some of these results are doubtful; see the notes after them.", "structure": {"cell": {"a": 4.668, "c": 16.212}, "sites": [["Ca", "4c", 0, 0.5, 0], ["Ca", "4e", 0, 0, 0.1651], ["Sb", "4e", 0, 0, 0.3607], ["O", "2a", 0, 0, 0]], "relaxed_in": "r²SCAN+rVV10", "starting_structure": "a measured one from the Crystallography Open Database"}, "values": {"host_band_gap_eV": 1.54, "stable_charges": [1, 0], "transition_levels": [{"charges": "+1/0", "above_valence_band_eV": 1.54, "below_conduction_band_eV": 0.0, "kind": "shallow donor"}]}, "ground_state": {"method": "r²SCAN+rVV10", "program": "our DFT code", "energy_above_hull_meV_per_atom": 0, "magnetic_order": "none"}, "notes_on_the_results": {"notes": ["VASP then ran HSE06 on two of the defect's structures and on the perfect cell, with the atoms held. Those are the states that were stable in r²SCAN or might become so, and the hybrid hasn't tested any other charge. The valence-band top is the perfect cell's highest level, moved by r²SCAN's step from its k-point to the true top, and the gap of 1.5 eV is HSE06's by our DFT code. These values leave out spin–orbit coupling, which narrows the ground state's gap by 0.18 eV.", "As the Fermi level rises through the gap, the defect's charge goes from +1 to 0. (+1/0) is shallow: no deeper state of its electron was found, and a hydrogen-like model with a calculated band mass of 0.26 free-electron masses binds it by under 0.01 eV. No negative state was found to be stable in the gap.", "Counting from the valence-band top, the study from r²SCAN+rVV10's energies, in the same gap, has (+1/0) shallow, under 0.01 eV from the conduction-band bottom by a hydrogen-like model.", "At a charge of +1, it has 9 Ca at 3.21 to 3.42 Å, where Sb had 9 Ca at 3.17 to 3.33 Å.", "In HSE06 some of the charge is in a band at a charge of 0, so that state is left out.", "At a charge of −1 the extra electrons spread widely from each of the search's usual starting structures that settled in PBEsol, whose conduction band lies too low. So four distorted starting structures were relaxed again at a k-point where that band lies 0.37 eV higher. None gave a settled structure with those electrons localised in the gap. A DX centre isn't ruled out.", "These further numbers aren't settled. A state at a charge of 0 isn't counted, since some of the charge is in a band. If it is counted, then by HSE06's own states, at +1 and 0, (+1/0) lies 0.30 eV inside the conduction band. The energy of so spread an electron depends on the cell. At its one k-point, the perfect crystal's lowest empty level lies 0.52 eV above the conduction-band bottom, and the electron gains up to 0.11 eV by exchange with itself."], "on_the_method": {"known_error": "Twenty donors' levels were 0.13 eV from measured ones on average, but the eight deeper than 0.1 eV were 0.3 off and the worst 1.2."}}, "run_times": {"this_property": ["Our DFT code, r²SCAN single point, 2 runs (7 atoms): 6 s (75 k-points) and 7 s (243 k-points) on 4 vCPUs (Intel Xeon Platinum 8488C).", "Our DFT code, r²SCAN single point with band energies, 5 runs (7 atoms, 75 k-points): from 4 s (bands at 5 k-points) to 8 s (bands at 55 k-points) on 4 vCPUs, summing to 29 s.", "Our DFT code, HSE06 single point with band energies (7 atoms, 147 k-points, bands at 2 k-points): 58 s on 16 vCPUs (AMD EPYC).", "Our DFT code, r²SCAN single point with band energies (7 atoms, 147 k-points, bands at 4 k-points): 7 s on 4 vCPUs (AMD EPYC).", "Our DFT code, r²SCAN DFPT Γ-point phonons, permittivity and Born charges with their ground state (7 atoms, 100 k-points, 600-point k-mesh for the density and further k-points of its own for the field's response): 37 s on 16 vCPUs (AMD EPYC).", "pydefect, finite-size charge corrections, 10 runs: 2 to 3 s each on 4 vCPUs, summing to 22 s.", "Its runs, timed or not, include those on the perfect crystal, and the semilocal search for the defect's structures."]}}